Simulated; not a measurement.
{"formula": "CuMn2(PO4)2", "space_group": "P-1", "property": "lattice thermal conductivity", "of": {"temperature_K": 600}, "method": {"name": "the phonons' Boltzmann equation with three-phonon, four-phonon and isotope scattering but none by spins, and wave-like tunnelling between branches, on forces from r²SCAN+U", "program": "The DFT code, phono3py 4.13 and FourPhonon 1.3, with our own scripts for the force constants", "known_error": "In our test of r²SCAN near 300 K on 44 crystals that are bonded in three dimensions, it lay typically 13% above single crystals' measured values and 50% above polycrystals', and one in ten was off by a factor of 2. None of those was a metal or a magnet, or held hydrogen."}, "notes": ["The crystal is taken as perfectly ordered, and any mixing of its elements on one kind of site, as in a solid solution, would usually lower the conductivity, and greatly if their masses differ widely.", "The conductivity is a mean over directions, for the perfect lattice as it is at 0 K, whether or not that survives to this temperature.", "The force constants were fitted to the forces in 142 randomly displaced supercells, with Born charges found by perturbation theory with PBEsol+U, on the crystal as relaxed in that, with a U of 7 eV on Cu and 3.9 eV on Mn.", "The forces are those of the ferrimagnetic state that was calculated, at 0 K. Heat that the spins carry is left out, and so is their scattering of phonons. That scattering would lower the lattice's part, above all where the spins are disordered. In our test at 300 K, MnF₂, MnO and MnTe, and NiO and Fe₂O₃ with a U, came out at 0.7 to 1.4 times their measured conductivities, but Cr₂O₃ at 3.4 times.", "The strongest bonds set the cubic forces' share, which says little of a loosely held atom.", "The carriers' medians are weighted by the heat that each mode carries, and that of the free path needn't be the product of the other two. These medians follow whichever modes still carry the heat, so more scattering can raise them.", "Branches are counted from the lowest at each wavevector.", "The phonons' mesh has 693 wavevectors, and a listed mode's share of the heat is that of all its equivalent wavevectors together. The modes nearest Γ also stand for the longer waves that the mesh misses, so their shares, and those of the lowest frequencies, depend on the mesh. The four-phonon rates are sampled at random, so the lifetime and share of a mode that is scattered mostly that way can be far off.", "Tunnelling between branches is in the conductivity, and is left out of the shares of the heat and of the medians.", "An element's sites are numbered in the order in which the structure lists them.", "The heat capacity and the diffusivity too are the vibrations' alone.", "Wavevectors q are in the reciprocal axes of the conventional cell.", "The remaining notes are on the crystal's structure and ground state.", "r²SCAN+U can choose the wrong magnetic order, or give one to a crystal that really has none."], "caution": "The crystal's structure or ground state is in some doubt; see the notes after the results.", "structure": {"cell": {"a": 4.818, "b": 5.439, "c": 6.585, "alpha": 72.63, "beta": 86.68, "gamma": 69.2}, "sites": [["Cu", "1a", 0, 0, 0], ["Mn", "2i", 0.2891, 0.2633, 0.3064], ["P", "2i", 0.3663, 0.3369, 0.7805], ["O", "2i", 0.1721, 0.6328, 0.6696], ["O", "2i", 0.235, 0.2222, -0.0057], ["O", "2i", 0.3217, 0.6637, 0.1668], ["O", "2i", 0.3936, 0.1478, 0.6409]], "relaxed_in": "r²SCAN+U (U = 1.7 eV on Mn)", "starting_structure": "a calculated one from the Open Quantum Materials Database"}, "values": {"conductivity_W_per_m_K": 3.4, "conductivity_by_axis_W_per_m_K": {"a": 3.9, "b": 3.5, "c": 3.2}, "principal_conductivities_W_per_m_K": [2.8, 3.4, 4.1], "isotopically_pure_conductivity_W_per_m_K": 3.4, "conductivity_in_100_nm_grains_W_per_m_K": 2.8, "conductivity_by_axis_within_one_100_nm_grain_W_per_m_K": {"a": 3.1, "b": 2.8, "c": 2.6}, "frequency_below_which_heat_is_carried_in_100_nm_grains_cm-1": {"50%": 73, "90%": 200}, "percent_of_heat_by_the_lowest_three_branches_in_100_nm_grains": 72, "lattice_thermal_diffusivity_mm2_per_s": 1.1, "isochoric_heat_capacity_MJ_per_m3_K": 3.08, "heat_carriers": {"median_free_path_nm": 16, "median_speed_km_per_s": 2.8, "median_lifetime_ps": 4.9, "percent_of_heat_capacity_that_carries_half_the_heat": 0.83}, "frequency_below_which_heat_is_carried_cm-1": {"50%": 63, "90%": 178}, "percent_of_heat_by_frequency_cm-1": {"0 to 50": 37, "50 to 100": 38, "100 to 150": 11, "150 to 200": 6, "200 to 250": 3, "250 to 300": 1, "over 300": 4}, "percent_of_heat_by_branch": {"1": 28, "2": 29, "3": 21, "4": 3, "5": 3, "6": 2, "7 to 39": 14}, "modes_that_carry_the_most_heat": [{"branch": 3, "at": "q = (1/11, 0, 0)", "equivalent_wavevectors": 2, "frequency_cm-1": 46, "speed_km_per_s": 6.9, "lifetime_ps": 10, "percent_of_heat": 2.0}, {"branch": 2, "at": "q = (0, 0, 1/7)", "equivalent_wavevectors": 2, "frequency_cm-1": 24, "speed_km_per_s": 3.5, "lifetime_ps": 31, "percent_of_heat": 1.9}, {"branch": 1, "at": "q = (0, 1/9, 0)", "equivalent_wavevectors": 2, "frequency_cm-1": 21, "speed_km_per_s": 2.8, "lifetime_ps": 47, "percent_of_heat": 1.8}, {"branch": 3, "at": "q = (1/11, 1/9, 0)", "equivalent_wavevectors": 2, "frequency_cm-1": 46, "speed_km_per_s": 5.5, "lifetime_ps": 12, "percent_of_heat": 1.7}, {"branch": 2, "at": "q = (1/11, 1/9, 0)", "equivalent_wavevectors": 2, "frequency_cm-1": 23, "speed_km_per_s": 2.9, "lifetime_ps": 43, "percent_of_heat": 1.7}, {"branch": 2, "at": "q = (1/11, 0, 0)", "equivalent_wavevectors": 2, "frequency_cm-1": 23, "speed_km_per_s": 3.3, "lifetime_ps": 35, "percent_of_heat": 1.6}, {"branch": 1, "at": "q = (0, 1/9, 1/7)", "equivalent_wavevectors": 2, "frequency_cm-1": 27, "speed_km_per_s": 3.3, "lifetime_ps": 32, "percent_of_heat": 1.6}, {"branch": 3, "at": "q = (0, 1/9, 0)", "equivalent_wavevectors": 2, "frequency_cm-1": 43, "speed_km_per_s": 5.8, "lifetime_ps": 10.0, "percent_of_heat": 1.6}], "heat_capacity_weighted_anharmonic_linewidth_percent_of_frequency": 3.9, "cubic_forces_at_classical_thermal_displacements_percent_of_harmonic": 20, "four_phonon_percent_of_heat_carrying_phonons_scattering": 15, "tunnelling_percent_of_conductivity": 13}, "ground_state": {"method": "r²SCAN+U", "program": "dft", "energy_above_hull_meV_per_atom": 0, "magnetic_order": "ferrimagnetic"}, "notes_on_the_results": {"notes": ["The direction of the lowest principal value lies 26° from the normal to a and b.", "The conductivity would be 17% higher without four-phonon scattering, and unchanged in the relaxation-time approximation.", "Our own correction for the longest sound waves, which phono3py's mesh samples poorly, gives 12% of the conductivity.", "The grains' walls are taken to scatter every phonon. The conductivity in grains includes 0.45 W/(m K) of tunnelling, which was calculated again with the walls' scattering added to the modes' widths. The values by axis within one grain include tunnelling.", "Tunnelling isn't calculated again for the mean values without four-phonon scattering and with one isotope of each element, but is held at 0.45 W/(m K).", "By the fitted force constants, the lowest optical mode at Γ is 107 cm⁻¹, with 47% of its kinetic energy on O (22% on O1 and 20% on O4), 41% on Mn and 12% on P; and the lowest mode of the waves that double the cell, at q = (0, 0, 1/2), is 53 cm⁻¹, with 33% of its kinetic energy on Mn, 30% on O (10% on O2), 21% on Cu and 15% on P. A mode can be low because its atoms are heavy, so these shares needn't show which atom is held most loosely.", "A separate calculation of its harmonic spectrum, by frozen waves, found no imaginary mode at its own wavevectors.", "The remaining notes are on the crystal's structure and ground state.", "The crystal has moments on Cu, which has no U, and in our tests on such compounds the gap in r²SCAN+U was typically a third of HSE06's."]}, "run_times": {"this_property": ["Drawing of randomly displaced supercells: 2 s on 4 vCPUs (AMD EPYC).", "r²SCAN+U single point, 146 runs (spin-polarised): from 12 s (39 atoms, 12 k-points) to 65 s (65 atoms, 3×3×3 k-mesh) on 16 vCPUs (AMD EPYC), summing to 56 min.", "PBEsol+U single point, 4 runs (13 atoms, spin-polarised): from 8 s (40 k-points, light settings) to 19 s (75 k-points) on 4 vCPUs (AMD EPYC), summing to 56 s.", "PBEsol+U single point (13 atoms, 280 k-points, spin-polarised): 14 s on 16 vCPUs (AMD EPYC).", "PBEsol+U search for the lowest filling of the orbitals, 2 runs (13 atoms, 18 k-points, spin-polarised, light settings): 8 to 9 s each on 4 vCPUs (AMD EPYC).", "PBEsol+U relaxation (13 atoms, 75 k-points, spin-polarised, 6 steps): 16 s on 16 vCPUs (AMD EPYC).", "PBEsol+U single point with band energies, 3 runs (13 atoms, 280 k-points, spin-polarised): from 15 s (bands at 30 k-points) to 22 s (bands at 241 k-points) on 16 vCPUs (AMD EPYC), summing to 53 s.", "PBEsol+U DFPT permittivity and Born charges with their ground state (13 atoms, 160 k-points, further k-points of its own for the field's response, spin-polarised): 6 s on one H100 GPU.", "phono3py and FourPhonon, phonon Boltzmann transport with three-phonon scattering and randomly sampled four-phonon processes, after a fit of force constants to given forces (13 atoms, 693 three-phonon q-points): 10 min on 16 vCPUs (AMD EPYC).", "Together these used 18 vCPU-hours and 6 s of an H100."]}}